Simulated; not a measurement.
{"material": "amorphous Al₀.₉Si₀.₁O₁.₅₅ on monolayer WS₂", "family": "amorphous insulators on monolayer channels", "design": {"channel": "WS2", "host": "Al", "guest": "Si", "share": 0.1, "nitrogen": 0}, "what": "one periodic stack of amorphous Al₀.₉Si₀.₁O₁.₅₅ and monolayer WS₂, with two interfaces", "formula": "Al48W12H8O86S24Si5", "method": "A stack is periodic, with one perfect trigonal prismatic sheet of 12 formula units between the two faces of a film of the insulator. The film was melted and quenched alone by the learned potential PET-MAD, with every mass set to 25 u, and four hydrogens on each face, which extra anions balance (two H₂O in an oxide). Restraints kept it within 21 Å, the anions apart, and each hydrogen on an anion near its face. That potential, with D3's dispersion, laid the sheet on the film and set the stack's height. Then r²SCAN+rVV10 relaxed its atoms for up to about eight steps at Γ, and r²SCAN at one other k-point lined up the sheet and the film's middle by the potentials at their atoms. The insulator's edges are medians over 6 cells of the glass alone, which PET-MAD quenched and r²SCAN relaxed. They are from PBE0 with 1/ε∞ of exact exchange, in one snapshot of PET-MAD's zero-point and 300 K vibrations. The sheet is cut from the 2H crystal, as r²SCAN+rVV10 relaxes that. Its edges are the free sheet's in HSE06, each moved as spin–orbit coupling moves r²SCAN's. The code is our DFT code, but for the crystal, the spin–orbit shifts and the glass's ε∞, which are VASP's.", "check_against_measurements": {"summary": "This method failed its check, against 20 barriers for holes by photoemission on MoS₂ and WS₂ of one or more layers. A change of insulator was 1.31 eV off (root mean square), where 0.5 was allowed and predicting no change gives 1.28. The values were 1.0 eV off, and the worst, one each of TiO₂ and ZnO, 2.5 eV. Three changes of channel on silica were 0.95 eV off, against 0.57. Six conduction edges by internal photoemission were from 0.4 eV too low to 1.4 eV too high. These figures are from before hydrogen was tethered to the anions in the melt. The channel's gap, which the barrier for electrons subtracts, is unchecked, as are the density, the permittivity and the bonds.", "properties": {}}, "caveats": ["The barriers rest on the dipoles of the film's faces, which the potential and the assumed amount of hydrogen set, and the standard errors leave that out. The potential feels no long-range field, and nothing keeps a film unpolarised. So a stack's barriers are for the film's middle, between faces whose own can differ by 2 eV. An insulator that is grown on a sheet may meet it quite differently, and its screening of the sheet's gap isn't included.", "A stack has a gap if r²SCAN gives it over 0.3 eV at its one k-point. The others are averaged in, and the mean is unsound if they are the majority.", "By our own rule, a cell is partly crystallised if its cations' strongest Bragg peak is over half a perfect crystal's. Glassy ones have 0.15 to 0.4 of it, and some lie between.", "The hybrid's gaps of these glasses can miss those of real films by about 2 eV either way. Silica's is 9.9 eV against a measured 8.9 (Afanas'ev and Stesmans, 2000).", "The quick quench leaves defects in some films, such as molecules of water, or silicon with under four anions."], "against_photoemission": "This very pair wasn't compared. In the check's Al₂O₃ on monolayer WS₂, the barrier for holes is 0.32 eV above one group's measured value. This design may miss by another amount.", "this_stack": {"electron_barrier_ev": 1.238, "hole_barrier_ev": 4.174, "r2scan_gap_at_one_k_point_ev": 2.443}, "mean_of_all_stacks": {"electron_barrier_ev": 1.955, "hole_barrier_ev": 3.457, "percent_with_a_gap": 93.75}, "partly_crystallised": false, "strongest_bragg_peak_of_the_cations": 0.203, "closest_pair_across_without_hydrogen": {"atoms": "S–O", "angstrom": 2.74}, "hydrogens_on_no_anion": 0, "oxygens_with_two_or_more_hydrogens": 0, "silicons_with_under_four_anions": 0, "quench_ps": 14.1, "structure_from_learned_potential": {"lattice_angstrom": [[10.97, 0.0, 0.0], [-5.485, 9.5, 0.0], [0.0, 0.0, 26.356]], "sites_fractional": [["W", 0.18, 0.6723, 0.0562], ["S", 0.8466, 0.3387, 0.9966], ["S", 0.8454, 0.3376, 0.1144], ["W", 0.347, 0.0063, 0.0564], ["S", 0.0135, 0.6727, 0.9968], ["S", 0.0133, 0.6733, 0.1143], ["W", 0.1801, 0.1722, 0.0568], ["S", 0.846, 0.8384, 0.9973], ["S", 0.8478, 0.8398, 0.1157], ["W", 0.3465, 0.5067, 0.0571], ["S", 0.0144, 0.1723, 0.9971], ["S", 0.0136, 0.1728, 0.1156], ["W", 0.5135, 0.8391, 0.0567], ["S", 0.1801, 0.5053, 0.9973], ["S", 0.1776, 0.5056, 0.1157], ["W", 0.5145, 0.3397, 0.0571], ["S", 0.1805, 0.0065, 0.9972], ["S", 0.1803, 0.0057, 0.1157], ["W", 0.68, 0.6724, 0.057], ["S", 0.3479, 0.3406, 0.9986], ["S", 0.3467, 0.3398, 0.116], ["W", 0.8468, 0.0057, 0.0564], ["S", 0.5135, 0.6723, 0.9977], ["S", 0.5137, 0.673, 0.1163], ["W", 0.6791, 0.1713, 0.0557], ["S", 0.3469, 0.839, 0.9972], ["S", 0.3456, 0.8387, 0.1158], ["W", 0.8463, 0.5053, 0.056], ["S", 0.5126, 0.1733, 0.997], ["S", 0.5141, 0.1727, 0.1158], ["W", 0.0138, 0.8401, 0.0561], ["S", 0.6796, 0.5062, 0.9974], ["S", 0.6826, 0.5068, 0.116], ["W", 0.0128, 0.3382, 0.0562], ["S", 0.6798, 0.0046, 0.9969], ["S", 0.6805, 0.0065, 0.1157], ["O", 0.8258, 0.9225, 0.5615], ["Al", 0.1264, 0.8747, 0.4872], ["O", 0.4523, 0.0607, 0.5867], ["O", 0.3018, 0.0911, 0.3835], ["Al", 0.5398, 0.2554, 0.5882], ["O", 0.3641, 0.8042, 0.2775], ["Al", 0.4184, 0.7012, 0.6488], ["O", 0.1289, 0.7009, 0.7334], ["O", 0.0983, 0.5485, 0.2872], ["O", 0.1193, 0.2206, 0.5368], ["O", 0.9917, 0.1357, 0.7201], ["O", 0.0194, 0.9581, 0.4907], ["O", 0.3881, 0.264, 0.611], ["Al", 0.4544, 0.7743, 0.3896], ["Al", 0.4366, 0.2111, 0.3399], ["Al", 0.0203, 0.0028, 0.5549], ["O", 0.5051, 0.635, 0.4022], ["Al", 0.1306, 0.4655, 0.6201], ["Al", 0.7397, 0.3135, 0.7763], ["O", 0.04, 0.3694, 0.37], ["O", 0.4556, 0.3754, 0.3288], ["O", 0.0064, 0.0429, 0.3904], ["Al", 0.2756, 0.9138, 0.585], ["O", 0.2542, 0.4156, 0.6189], ["O", 0.6284, 0.0352, 0.2838], ["O", 0.7441, 0.6034, 0.6816], ["O", 0.8854, 0.7095, 0.7692], ["O", 0.362, 0.5308, 0.3024], ["O", 0.8629, 0.1217, 0.3252], ["Al", 0.7385, 0.1908, 0.3275], ["Al", 0.4091, 0.9751, 0.6889], ["Al", 0.2727, 0.627, 0.3052], ["Al", 0.8077, 0.5611, 0.6263], ["Al", 0.9229, 0.6461, 0.4336], ["Al", 0.0452, 0.0443, 0.6774], ["O", 0.9099, 0.7268, 0.2251], ["O", 0.5953, 0.6856, 0.5102], ["O", 0.7826, 0.8578, 0.272], ["O", 0.0565, 0.8434, 0.4177], ["Al", 0.3997, 0.4751, 0.3675], ["O", 0.9516, 0.5649, 0.3843], ["Al", 0.4223, 0.4312, 0.2662], ["O", 0.633, 0.8826, 0.3613], ["O", 0.3762, 0.0762, 0.8362], ["O", 0.2943, 0.6366, 0.7987], ["O", 0.2956, 0.2781, 0.2348], ["Al", 0.1093, 0.2236, 0.2396], ["O", 0.0837, 0.0938, 0.6148], ["Al", 0.9809, 0.6293, 0.7816], ["O", 0.9052, 0.4534, 0.792], ["O", 0.4822, 0.4137, 0.7065], ["O", 0.6966, 0.7687, 0.7247], ["O", 0.0326, 0.6809, 0.4907], ["Al", 0.1392, 0.6145, 0.515], ["O", 0.5197, 0.8892, 0.4447], ["O", 0.5721, 0.9233, 0.5399], ["O", 0.9852, 0.3576, 0.6568], ["Al", 0.6876, 0.993, 0.4146], ["O", 0.4303, 0.8829, 0.8408], ["Al", 0.7531, 0.9956, 0.5193], ["O", 0.7991, 0.7115, 0.4363], ["Al", 0.9111, 0.9047, 0.4376], ["O", 0.1205, 0.7477, 0.8251], ["O", 0.7804, 0.6443, 0.5778], ["O", 0.7785, 0.4103, 0.462], ["Al", 0.8468, 0.2982, 0.4524], ["Al", 0.2741, 0.152, 0.8396], ["Al", 0.573, 0.9988, 0.5987], ["O", 0.2779, 0.639, 0.3721], ["Al", 0.9671, 0.418, 0.244], ["O", 0.4183, 0.618, 0.7043], ["O", 0.9273, 0.5032, 0.1991], ["O", 0.8453, 0.1876, 0.5083], ["O", 0.9861, 0.6215, 0.643], ["Al", 0.5798, 0.6168, 0.6878], ["O", 0.5618, 0.6851, 0.6231], ["O", 0.5745, 0.1803, 0.3407], ["O", 0.3062, 0.9199, 0.4731], ["O", 0.2752, 0.6398, 0.4725], ["O", 0.2778, 0.7692, 0.5537], ["Al", 0.1186, 0.9754, 0.3701], ["O", 0.2377, 0.2033, 0.8948], ["O", 0.8458, 0.3555, 0.2983], ["O", 0.3639, 0.0885, 0.2854], ["O", 0.4845, 0.1533, 0.6843], ["O", 0.6376, 0.1422, 0.8027], ["Al", 0.0329, 0.202, 0.3561], ["O", 0.0643, 0.0436, 0.226], ["O", 0.2533, 0.3784, 0.4049], ["Al", 0.2704, 0.7721, 0.7882], ["O", 0.3385, 0.2697, 0.7863], ["O", 0.11, 0.0779, 0.804], ["O", 0.1401, 0.1982, 0.3071], ["Al", 0.2272, 0.2615, 0.5927], ["O", 0.786, 0.9564, 0.4569], ["Si", 0.6042, 0.3376, 0.4696], ["Si", 0.4954, 0.4038, 0.7702], ["O", 0.5722, 0.3228, 0.5293], ["O", 0.5678, 0.5465, 0.2318], ["O", 0.0736, 0.4646, 0.5576], ["Al", 0.2085, 0.0921, 0.2707], ["O", 0.7107, 0.3678, 0.6246], ["Si", 0.4772, 0.0322, 0.8095], ["Al", 0.6115, 0.6207, 0.4522], ["O", 0.2266, 0.6366, 0.6487], ["Al", 0.1836, 0.4892, 0.418], ["Al", 0.4015, 0.8238, 0.4974], ["O", 0.8046, 0.2642, 0.7209], ["Si", 0.132, 0.7069, 0.6712], ["Al", 0.98, 0.4733, 0.3398], ["Al", 0.728, 0.9549, 0.3037], ["O", 0.4817, 0.8869, 0.652], ["Al", 0.9448, 0.8787, 0.2573], ["O", 0.0843, 0.9283, 0.3058], ["O", 0.621, 0.3763, 0.781], ["Al", 0.7925, 0.2765, 0.6531], ["Al", 0.4588, 0.9955, 0.3067], ["O", 0.0229, 0.307, 0.2235], ["Al", 0.6835, 0.7247, 0.5675], ["O", 0.2377, 0.8751, 0.6545], ["O", 0.0367, 0.4043, 0.4645], ["Al", 0.0288, 0.3076, 0.5202], ["O", 0.7324, 0.1298, 0.6164], ["Al", 0.1663, 0.2109, 0.754], ["O", 0.3902, 0.9371, 0.7552], ["Al", 0.336, 0.5384, 0.7623], ["O", 0.4801, 0.532, 0.7902], ["O", 0.4068, 0.9165, 0.3681], ["O", 0.1662, 0.3757, 0.749], ["Al", 0.9869, 0.2954, 0.7198], ["O", 0.9628, 0.8678, 0.6876], ["Al", 0.4007, 0.024, 0.4195], ["O", 0.2225, 0.1485, 0.7011], ["O", 0.7638, 0.1739, 0.4035], ["Al", 0.3949, 0.2448, 0.6778], ["Si", 0.8306, 0.7485, 0.7188], ["O", 0.5597, 0.4422, 0.4429], ["O", 0.531, 0.1818, 0.4451], ["O", 0.1472, 0.9336, 0.5563], ["H", 0.9327, 0.5913, 0.2099], ["H", 0.6187, 0.6419, 0.2446], ["H", 0.3822, 0.8055, 0.2416], ["H", 0.8102, 0.6642, 0.2203], ["H", 0.4806, 0.8317, 0.8368], ["H", 0.1223, 0.726, 0.8605], ["H", 0.0165, 0.0041, 0.8118], ["H", 0.3013, 0.2441, 0.9228]]}, "structure_after_r2scan": {"lattice_angstrom": [[10.97, 0.0, 0.0], [-5.485, 9.5, 0.0], [0.0, 0.0, 26.356]], "sites_fractional": [["W", 0.2502, 0.7005, 0.055], ["S", 0.9175, 0.367, 0.9947], ["S", 0.9168, 0.3659, 0.1132], ["W", 0.417, 0.034, 0.0551], ["S", 0.0841, 0.7008, 0.9951], ["S", 0.083, 0.7002, 0.1143], ["W", 0.2506, 0.2003, 0.0552], ["S", 0.9171, 0.8673, 0.9954], ["S", 0.9171, 0.8675, 0.1142], ["W", 0.4174, 0.5348, 0.0553], ["S", 0.084, 0.2001, 0.9955], ["S", 0.0843, 0.2011, 0.1145], ["W", 0.5841, 0.8672, 0.0551], ["S", 0.2511, 0.5342, 0.9954], ["S", 0.2497, 0.5336, 0.1147], ["W", 0.585, 0.3676, 0.0551], ["S", 0.2508, 0.0342, 0.9954], ["S", 0.2503, 0.0336, 0.1148], ["W", 0.7504, 0.7004, 0.0549], ["S", 0.4183, 0.3683, 0.9965], ["S", 0.4179, 0.3676, 0.1147], ["W", 0.9172, 0.0341, 0.0549], ["S", 0.5836, 0.7006, 0.9955], ["S", 0.5844, 0.7011, 0.1148], ["W", 0.7505, 0.2001, 0.0543], ["S", 0.4172, 0.8674, 0.9956], ["S", 0.417, 0.867, 0.1147], ["W", 0.9172, 0.5335, 0.0546], ["S", 0.5832, 0.2004, 0.9953], ["S", 0.5849, 0.2007, 0.1145], ["W", 0.0841, 0.8674, 0.0549], ["S", 0.7505, 0.5339, 0.9952], ["S", 0.7516, 0.5343, 0.1144], ["W", 0.0838, 0.3669, 0.0546], ["S", 0.7503, 0.033, 0.9951], ["S", 0.7509, 0.0346, 0.1145], ["O", 0.8039, 0.9114, 0.5608], ["Al", 0.1108, 0.8692, 0.4879], ["O", 0.4352, 0.0544, 0.5887], ["O", 0.2863, 0.0852, 0.3839], ["Al", 0.5149, 0.2474, 0.5873], ["O", 0.3563, 0.7981, 0.2781], ["Al", 0.403, 0.6971, 0.6491], ["O", 0.1127, 0.6806, 0.7316], ["O", 0.0857, 0.5455, 0.2893], ["O", 0.095, 0.2052, 0.539], ["O", 0.9681, 0.1425, 0.7235], ["O", 0.9998, 0.9478, 0.4912], ["O", 0.3614, 0.2477, 0.6125], ["Al", 0.4412, 0.7711, 0.3893], ["Al", 0.4226, 0.2057, 0.3407], ["Al", 0.9982, 0.992, 0.5555], ["O", 0.4976, 0.636, 0.401], ["Al", 0.1072, 0.4515, 0.6234], ["Al", 0.7015, 0.2793, 0.7688], ["O", 0.0317, 0.3609, 0.3713], ["O", 0.4427, 0.3704, 0.3299], ["O", 0.9899, 0.0354, 0.3903], ["Al", 0.2583, 0.9077, 0.5856], ["O", 0.2208, 0.3901, 0.625], ["O", 0.6133, 0.0316, 0.2826], ["O", 0.7269, 0.5991, 0.6759], ["O", 0.857, 0.6603, 0.7637], ["O", 0.3488, 0.525, 0.3037], ["O", 0.8461, 0.1163, 0.3242], ["Al", 0.7234, 0.1866, 0.3263], ["Al", 0.388, 0.9656, 0.6913], ["Al", 0.2604, 0.6218, 0.306], ["Al", 0.7898, 0.551, 0.6225], ["Al", 0.911, 0.643, 0.4341], ["Al", 0.013, 0.0406, 0.6814], ["O", 0.8973, 0.725, 0.2239], ["O", 0.5755, 0.6773, 0.5091], ["O", 0.7688, 0.853, 0.2724], ["O", 0.0426, 0.837, 0.4176], ["Al", 0.3898, 0.472, 0.3687], ["O", 0.938, 0.5489, 0.3889], ["Al", 0.4118, 0.4277, 0.2673], ["O", 0.6179, 0.8824, 0.3608], ["O", 0.3404, 0.0647, 0.8373], ["O", 0.2966, 0.6403, 0.8005], ["O", 0.2846, 0.2754, 0.2354], ["Al", 0.0996, 0.2224, 0.2391], ["O", 0.0514, 0.075, 0.6174], ["Al", 0.9603, 0.5896, 0.7745], ["O", 0.896, 0.4064, 0.7741], ["O", 0.4692, 0.4079, 0.7046], ["O", 0.6746, 0.7444, 0.7285], ["O", 0.0178, 0.6756, 0.4919], ["Al", 0.1215, 0.6048, 0.516], ["O", 0.5032, 0.8864, 0.4446], ["O", 0.5522, 0.9153, 0.54], ["O", 0.9599, 0.3628, 0.6625], ["Al", 0.6729, 0.9911, 0.4145], ["O", 0.3911, 0.8721, 0.8458], ["Al", 0.7341, 0.9889, 0.5192], ["O", 0.7851, 0.7056, 0.4364], ["Al", 0.8938, 0.8983, 0.4375], ["O", 0.0818, 0.6981, 0.8238], ["O", 0.7613, 0.6336, 0.574], ["O", 0.7595, 0.4007, 0.466], ["Al", 0.833, 0.2957, 0.4526], ["Al", 0.2636, 0.1665, 0.8402], ["Al", 0.5556, 0.9914, 0.5989], ["O", 0.2647, 0.6342, 0.3732], ["Al", 0.9559, 0.4182, 0.2448], ["O", 0.4022, 0.6108, 0.7037], ["O", 0.9127, 0.5002, 0.2001], ["O", 0.8288, 0.1804, 0.5076], ["O", 0.9695, 0.6191, 0.6409], ["Al", 0.5613, 0.6064, 0.6861], ["O", 0.5434, 0.6779, 0.6222], ["O", 0.5605, 0.1747, 0.341], ["O", 0.2905, 0.9154, 0.4739], ["O", 0.2603, 0.6347, 0.474], ["O", 0.2603, 0.7637, 0.5545], ["Al", 0.1041, 0.9694, 0.3699], ["O", 0.2618, 0.2552, 0.8915], ["O", 0.8351, 0.3526, 0.2995], ["O", 0.3497, 0.0834, 0.2859], ["O", 0.4558, 0.1424, 0.6896], ["O", 0.6034, 0.1254, 0.805], ["Al", 0.013, 0.191, 0.3546], ["O", 0.0517, 0.0412, 0.226], ["O", 0.2526, 0.3834, 0.4102], ["Al", 0.2456, 0.7566, 0.7902], ["O", 0.3268, 0.2608, 0.7818], ["O", 0.0927, 0.1009, 0.8102], ["O", 0.1265, 0.1927, 0.3074], ["Al", 0.1981, 0.2419, 0.5959], ["O", 0.7681, 0.9493, 0.4568], ["Si", 0.5856, 0.3305, 0.4697], ["Si", 0.4835, 0.3972, 0.7682], ["O", 0.5416, 0.3137, 0.5286], ["O", 0.5602, 0.5434, 0.2344], ["O", 0.0579, 0.4549, 0.5597], ["Al", 0.1955, 0.0876, 0.2705], ["O", 0.6882, 0.356, 0.6225], ["Si", 0.4418, 0.0185, 0.8126], ["Al", 0.5972, 0.6154, 0.4514], ["O", 0.2109, 0.6283, 0.6472], ["Al", 0.1733, 0.4847, 0.4198], ["Al", 0.3844, 0.818, 0.4977], ["O", 0.7513, 0.2193, 0.7152], ["Si", 0.1155, 0.6969, 0.6694], ["Al", 0.9697, 0.4651, 0.3418], ["Al", 0.7116, 0.95, 0.3026], ["O", 0.4659, 0.8824, 0.6538], ["Al", 0.9311, 0.8757, 0.2566], ["O", 0.0693, 0.9231, 0.3055], ["O", 0.6114, 0.3708, 0.7789], ["Al", 0.7698, 0.2622, 0.6504], ["Al", 0.4438, 0.9898, 0.3064], ["O", 0.0138, 0.3078, 0.2251], ["Al", 0.665, 0.7159, 0.5658], ["O", 0.2198, 0.8662, 0.6554], ["O", 0.0235, 0.4013, 0.4665], ["Al", 0.0111, 0.2985, 0.5212], ["O", 0.7208, 0.1212, 0.6115], ["Al", 0.1453, 0.2159, 0.7546], ["O", 0.3601, 0.9228, 0.7578], ["Al", 0.3258, 0.5351, 0.7631], ["O", 0.4673, 0.5224, 0.7901], ["O", 0.3897, 0.9106, 0.3678], ["O", 0.1515, 0.3808, 0.7515], ["Al", 0.9544, 0.3021, 0.7277], ["O", 0.9435, 0.8663, 0.6961], ["Al", 0.3848, 0.0168, 0.4196], ["O", 0.1935, 0.1464, 0.7017], ["O", 0.7521, 0.1721, 0.4035], ["Al", 0.3675, 0.2334, 0.6796], ["Si", 0.8102, 0.729, 0.7194], ["O", 0.5472, 0.4378, 0.4415], ["O", 0.5147, 0.1757, 0.4446], ["O", 0.1308, 0.9295, 0.5572], ["H", 0.9183, 0.5898, 0.2088], ["H", 0.6127, 0.6385, 0.2474], ["H", 0.386, 0.8002, 0.2434], ["H", 0.7974, 0.6608, 0.2201], ["H", 0.4362, 0.8154, 0.8444], ["H", 0.078, 0.6829, 0.8598], ["H", 0.0, 0.0528, 0.8246], ["H", 0.3314, 0.299, 0.9176]]}, "definitions": "The barrier for holes is the channel's valence edge less the insulator's, and that for electrons is the insulator's conduction edge less the channel's. By our own rule, the glass's valence edge passes over one filled level for every 20 anions, which in oxides usually puts it 0.2 to 0.7 eV under the highest, and with nitrogen can put it further. Its conduction edge passes over up to as many empty levels that are spread over fewer than ten atoms.", "run_times": ["r²SCAN and HSE06 on the channel in our DFT code, 2 runs (3 to 12 atoms): 22 to 28 s each on 16 vCPUs (AMD EPYC, Intel Xeon).", "melt, quench and vibrations of the glass with PET-MAD, 6 runs (125 atoms): 2,697 to 4,099 s each on 4 vCPUs (AMD EPYC).", "r²SCAN relaxation of the glass in our DFT code, 6 runs (125 atoms): 99 to 333 s each on 16 vCPUs (AMD EPYC, Intel Xeon).", "levels of the glass in our DFT code, once with HSE06 and twice with dielectric-dependent PBE0, 6 runs (125 atoms): 133 to 356 s each on 16 vCPUs (AMD EPYC, Intel Xeon).", "melt and quench of the film with PET-MAD, 16 runs (147 atoms): 881 to 2,013 s each on 4 vCPUs (Intel Xeon).", "relaxation of the sheet on the film with PET-MAD and D3, 16 runs (183 atoms): 630 to 2,398 s each on 4 vCPUs (AMD EPYC).", "r²SCAN+rVV10 relaxation of the stack in our DFT code, 16 runs (183 atoms): 53 to 1,229 s each on 16 vCPUs (AMD EPYC, Intel Xeon)."]}